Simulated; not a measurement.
{"formula": "Y2MoTe3O12", "space_group": "Pnma", "property": "vacancy", "of": {"defect": "Te vacancy", "site": ["Te", "8d", 0.1709, 0.5863, 0.7279], "charge": 0}, "method": {"name": "r²SCAN+rVV10 supercell, relaxed in a fixed cell", "program": "dft", "known_error": "In 25 pure metals the vacancy's energy was 0.3 eV from the measured one on average and up to 1.1 eV off, and five vacancies other than O's in compounds with a gap were 0.2 to 1.1 eV too low; no alloy or metallic compound was checked, and of magnetic compounds only two oxides, whose O vacancies were 0.3 and 0.9 eV too high."}, "notes": ["It is in a supercell of 144 atoms that repeats every 10.4 Å.", "In the compound the chemical potential of Te is at most its element's, and wherever it is lower, the vacancy costs less by as much.", "Only the neutral defect was calculated, though in a crystal with a gap a charged one may cost less.", "An element's sites are numbered in the order in which the structure lists them.", "The values leave out spin–orbit coupling.", "The remaining notes are on the crystal's structure and ground state.", "In a wide-gap oxide of Ti, V, Nb, Ta, Mo or W, the gap in r²SCAN+rVV10 is typically 0 to 15% below the measured edge of absorption, by our tests."], "caution": "Some of these results are doubtful; see the notes after them.", "values": {"formation_energy_with_its_atom_put_in_its_element_eV": 5.77, "the_same_with_no_atom_moved_eV": 9.8, "element_as": "trigonal Te (space group P3_121)", "change_of_net_moment_muB": 2.0}, "structure": {"cell": {"a": 17.364, "b": 11.098, "c": 5.189}, "sites": [["Y", "8d", 0.0609, 0.0777, 0.2467], ["Mo", "4c", 0.1772, 0.25, 0.7349], ["Te", "4c", 0.4515, 0.25, 0.7807], ["Te", "8d", 0.1709, 0.5863, 0.7279], ["O", "4c", 0.0377, 0.25, 0.4885], ["O", "4c", 0.1197, 0.25, 0.0234], ["O", "4c", 0.2703, 0.25, 0.849], ["O", "4c", 0.3587, 0.25, 0.354], ["O", "8d", 0.0104, 0.6151, 0.0982], ["O", "8d", 0.071, 0.5633, 0.5832], ["O", "8d", 0.1596, 0.5111, 0.0418], ["O", "8d", 0.1716, 0.1181, 0.5354]], "relaxed_in": "r²SCAN+rVV10", "starting_structure": "a measured one from the Crystallography Open Database"}, "ground_state": {"method": "r²SCAN+rVV10", "program": "dft", "energy_above_hull_meV_per_atom": 0, "magnetic_order": "none"}, "notes_on_the_results": {"notes": ["Those differ slightly, which adds to the error of any difference between the runs, and can by itself fail a check.", "Of the sites that DFT relaxed, the cheapest is Te2.", "Relaxing moves the nearest atoms: 3 O by between 1.20 Å inwards and 0.32 Å outwards. That counts only the distance from the site, and the whole move is up to 2.50 Å. The distances that shorten by 0.4 Å or more, to under 3.6 Å, are 1 O–O from 2.89 to 1.21 Å, 1 O–Te from 2.74 to 2.23 Å, 1 Mo–O from 4.01 to 3.53 Å, 1 O–O from 5.08 to 2.72 Å, 1 O–O from 4.76 to 3.11 Å, 1 O–O from 3.65 to 3.17 Å and 1 more, which may include new bonds.", "The crystal's gap in r²SCAN+rVV10 is 3.18 eV, and the vacancy leaves 2.0 empty states in it, about 1.9 eV above the valence band.", "A learned potential (PET-OMat) gave DFT its first guess. It also pushed the atoms around this vacancy to look for other minima, and the lowest that it reached in that way led DFT to a higher form. Six further starting structures for DFT, on one of the sites, had a new bond between two of the vacancy's anions, or one anion moved into the empty site. One of the first kind gave the lowest form, though those anions moved apart again. Such a starting structure might lower another site too. Also relaxed: Te2 from a starting structure with bonded anions, 0.20 eV higher (its largest move is O's 2.33 Å, its shortest new contact is O–O at 1.43 Å and its highest filled level lies about 0.6 eV above the valence band); Te2 from a starting structure with bonded anions, 0.21 eV higher (its largest move is O's 1.60 Å and its shortest new contact is O–O at 1.21 Å); Te2 from a pushed guess, 0.68 eV higher (its largest move is O's 2.04 Å, its shortest new contact is O–O at 1.44 Å and its highest filled level lies about 0.7 eV above the valence band); Te2 from the undistorted crystal, 0.90 eV higher. A further site was relaxed only with that potential, which can't rule out Te1."]}, "run_times": {"this_property": ["Choice of a supercell: 1 s on 16 vCPUs (AMD EPYC).", "The learned potential PET-OMat, relaxations of a supercell with a vacancy (143 atoms, 2 defect positions): 7.2 min on 16 vCPUs (AMD EPYC).", "r²SCAN+rVV10 relaxation in a fixed cell, 15 runs (4 k-points): from 76 s (144 atoms, 7 steps) to 6.3 min (143 atoms, spin-polarised, 16 steps) on 16 vCPUs (AMD EPYC), summing to 45 min.", "r²SCAN+rVV10 single point, 19 runs: from 15 s (72 atoms, 8 k-points) to 2.3 min (143 atoms, 4 k-points, spin-polarised) on 16 vCPUs (AMD EPYC), summing to 26 min.", "r²SCAN+rVV10 single point, 3 runs (143 atoms, 4 k-points, spin-polarised): 9.0 to 12 min each on 16 vCPUs (AMD EPYC), summing to 30 min.", "Together these used 29 vCPU-hours.", "Its runs, timed or not, include those on the perfect crystal, but not any shared ones behind its element's energy."]}}